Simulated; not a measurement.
{"formula": "Y2TaPd9", "space_group": "P4/mmm", "property": "plasma frequency and Fermi velocity", "method": {"name": "r²SCAN", "program": "The DFT code and BoltzTraP2 26.3.1", "known_error": "In our tests on 28 metals, its plasma frequencies missed the measured ones by 13% in the median and were mostly too high, most of all in the magnets Fe and FeSn, at 1.7 and 2.6 times the measured."}, "notes": ["BoltzTraP2 interpolated the bands from 115 irreducible k-points. The sums over the Fermi surface are at 300 K, without spin–orbit coupling. The plasma frequency is Drude's, unscreened. All electrons are taken to have one mean free path λ, which isn't calculated. Correlations that make electrons heavier are left out."], "values": {"plasma_frequency_eV": 3.24, "rms_fermi_velocity_1e5_m_per_s": 7.04, "resistivity_times_mean_free_path_1e-16_ohm_m2": 34.4, "lowest_plasma_frequency_eV": 3.16, "highest_plasma_frequency_eV": 3.28, "resistivity_times_mean_free_path_along_best_axis_1e-16_ohm_m2": 31.6, "resistivity_times_mean_free_path_along_worst_axis_1e-16_ohm_m2": 41.7}, "structure": {"cell": {"a": 4.032, "c": 12.148}, "sites": [["Y", "2g", 0, 0, 0.3331], ["Ta", "1a", 0, 0, 0], ["Pd", "1c", 0.5, 0.5, 0], ["Pd", "2e", 0, 0.5, 0.5], ["Pd", "2h", 0.5, 0.5, 0.3254], ["Pd", "4i", 0, 0.5, 0.1523]], "relaxed_in": "r²SCAN", "starting_structure": "a calculated one from the Alexandria database"}, "ground_state": {"method": "r²SCAN", "program": "dft", "energy_above_hull_meV_per_atom": 0, "magnetic_order": "none"}, "notes_on_the_results": {"notes": ["The plasma frequency is 3.28 eV in the ab plane and 3.16 along c, with a root mean square of 3.24. On their own k-mesh, these sums have 0.13 states per eV and atom at the Fermi level.", "The resistivity times λ is 31.6 × 10⁻¹⁶ Ω m² in the ab plane and 41.7 along c, with a harmonic mean of 34.4."]}, "run_times": {"this_property": ["r²SCAN single point with band energies (12 atoms, 256 k-points, bands at 50 k-points): 29 s on 4 vCPUs (AMD EPYC).", "r²SCAN single point with band energies, 2 runs (12 atoms, 256 k-points): 12 s (bands at 115 k-points) and 25 s (bands at 320 k-points) on 16 vCPUs (AMD EPYC).", "BoltzTraP2, band interpolation and Boltzmann transport, 2 runs (12 atoms, 3 bands): 4 s (50 irreducible k-points) and 5 s (115 irreducible k-points) on 4 vCPUs (AMD EPYC).", "Together these used 12 vCPU-minutes."]}}